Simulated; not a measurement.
{"formula": "GaAlAs2", "space_group": "P-4m2", "property": "a dopant's or impurity's charge states, levels and formation energy", "of": {"defect": "Br on As's site"}, "series": ["Guests on As's site in GaAlAs2 (P-4m2)", "Br on As's site in different crystals"], "results": {"r²SCAN": {"method": {"name": "r²SCAN supercell at one k-point, searched from several starting structures in PBEsol, corrected for its size, and set against HSE06's band edges, with the energies of the states that are stable or nearly so from a larger supercell of 96 atoms at four k-points", "program": "VASP 6.6.1 for the supercells and the alignment of the band edges, and our DFT code for the host's permittivities, gap in HSE06 and competing phases, with our own scripts for the search, the relaxations and the size correction", "known_error": "As it's run here, against 16 measured levels of s and p elements on a site (12 in Si or Ge), this method was 0.09 eV off on average, or 7% of the gap (34% at worst), where guessing mid-gap is 31% off. That passed our mark. It gave no value for 2 more. The tests of the method as it's run here weren't blind: the calculation, and our rules for which values count, were refined after results on those cases had been seen, though nothing was fitted to them. Formation energies were checked only for 8 interstitial 3d metals in Si, and were 0.43 eV (16%) from measured ones on average, and mostly too low.", "formation_energies": "They are VASP's, all lowered by 0.03 eV, which is our DFT code's difference from it on single points at a charge of +2, each with its own elements. That is because VASP's PAW files here are lighter."}, "values": {"host_band_gap_in_HSE06_eV": 1.85, "stable_charges": [2, 1, 0], "transition_levels": [{"charges": "+2/+1", "above_valence_band_eV": 1.4}, {"charges": "+1/0", "above_valence_band_eV": 1.41}], "formation_energy_with_fermi_level_at_valence_band_top_eV": {"+2": 0.14, "+1": 1.54, "0": 2.94, "-1": 4.9, "-2": 6.82}, "formation_energy_with_fermi_level_in_mid_gap_eV": 1.98, "growth_for_these_energies": {"favours_the_defect": "most", "chemical_potentials_from_elements_at_0_K_eV": {"Br": -1.56, "As": -0.9}, "in_equilibrium_with": ["elemental Ga", "solid GaAs from the Materials Project", "solid AlAs from the Materials Project", "solid AlBr₃ from the Materials Project"]}, "unpaired_electrons": {"+2": 0, "+1": 1, "0": 0}, "capture_of_a_carrier": {"check_of_the_relaxation_energy": {"method": "r²SCAN in VASP, on its own structures, corrected for each cell's size", "in_the_first_supercell_at_one_k_point_eV": 0.51, "in_96_atoms_with_four_k_points_eV": 0.45, "note": "If the defect's level is nearly degenerate, those four can hide a real Jahn–Teller distortion, and that cell's value may itself be too low."}, "charge_before": 1, "captures": "hole", "zero_phonon_line_eV": 1.4, "relaxation_energy_eV": 0.51, "mean_phonon_energy_meV": 20, "huang_rhys_factor": 25.4, "classical_barrier_to_nonradiative_capture_eV": 0.39, "emission_peak_if_radiative_eV": 0.89, "emission_width_at_300_K_eV": 0.39}}, "bader_charges": {"method": "Bader's partition of r²SCAN's density in our DFT code, on VASP's structures and spins, in units of e. They are usually much smaller than formal charges.", "by_the_cell's_charge": {"+2": {"guest": -0.78, "atom_that_it_replaces": -1.45, "nearest_neighbours": [{"element": "Ga", "count": 2, "mean_charge": 0.81, "in_the_perfect_crystal": 0.79}, {"element": "Al", "count": 2, "mean_charge": 2.11, "in_the_perfect_crystal": 2.11}]}, "+1": {"guest": -0.82, "atom_that_it_replaces": -1.45, "nearest_neighbours": [{"element": "Ga", "count": 1, "mean_charge": 0.79, "in_the_perfect_crystal": 0.79}, {"element": "Al", "count": 2, "mean_charge": 2.12, "in_the_perfect_crystal": 2.11}]}, "0": {"guest": -0.83, "atom_that_it_replaces": -1.45, "nearest_neighbours": [{"element": "Ga", "count": 1, "mean_charge": 0.77, "in_the_perfect_crystal": 0.79}, {"element": "Al", "count": 2, "mean_charge": 2.12, "in_the_perfect_crystal": 2.11}]}}}, "second_code": {"method": "Our DFT code repeated the stable states in r²SCAN as single points on VASP's structures and spins, with its own PAW files and its own energies of the elements. It then searched each for a lower electronic state, with the spin free and the atoms held. The structures, the band edges, any change in a larger supercell and any hydrogen-like estimate are taken from the first calculation, so those aren't checked.", "levels_above_valence_band": {"(+2/+1)": {"VASP_eV": 1.4, "dft_eV": 1.42, "difference_as_percent_of_the_gap": 0.7}, "(+1/0)": {"VASP_eV": 1.41, "dft_eV": 1.41, "difference_as_percent_of_the_gap": 0.4}}, "formation_energy_from_the_elements_in_mid_gap": {"VASP_eV": 1.35, "dft_eV": 1.33, "difference_as_percent": -1.8}, "search_by_charge": {"+2": "It found no state more than 0.05 eV lower.", "+1": "It found no state more than 0.05 eV lower.", "0": "It found no state more than 0.05 eV lower."}}, "g0w0": {"method": "Our DFT code ran G₀W₀ from r²SCAN, without spin–orbit coupling, on the host's own cell, with a k-mesh of 4×4×3, and on the defect's closed shells, with the supercell's 48 sites and one k-point. A closed shell's quasiparticle gives the level with the atoms held, and our own code corrects that for the cell's size, taking its charge as a point. VASP's energy of the relaxation that follows is added where an electron leaves, and subtracted where one arrives. A level that takes several electrons at once is the mean of its steps. These levels weren't converged in the cell's size or checked against measurements, and a d or f level can depend strongly on the functional from which G₀W₀ starts.", "host's_gap_eV": 2.04, "levels": {"(+2/+1)": {"r²SCAN's_level_as_percent_of_HSE06's_gap": 76, "G₀W₀'s_level_above_its_valence_band_eV": 1.52, "as_percent_of_its_gap": 74, "steps": [{"from_charge": 2, "to_charge": 1, "G₀W₀'s_level_with_the_atoms_held_eV": 1.66, "r²SCAN's_relaxation_energy_eV": 0.17, "change_in_a_larger_supercell_eV": 0.02}]}, "(+1/0)": {"r²SCAN's_level_as_percent_of_HSE06's_gap": 76, "G₀W₀'s_level_above_its_valence_band_eV": 1.49, "as_percent_of_its_gap": 73, "steps": [{"from_charge": 0, "to_charge": 1, "G₀W₀'s_level_with_the_atoms_held_eV": 1.02, "r²SCAN's_relaxation_energy_eV": 0.43, "change_in_a_larger_supercell_eV": 0.03}]}}}}, "HSE06": {"method": {"name": "HSE06 supercell at one k-point, with the atoms relaxed from where r²SCAN left them after a search in PBEsol, and corrected for its size, with r²SCAN's changes of energy in a larger supercell of 96 atoms at four k-points", "program": "Our DFT code, after the semilocal runs in VASP 6.6.1, with our own scripts for the search, the relaxations and the size correction", "known_error": "As it's run here, against 18 measured levels of s and p elements on a site (13 in Si or Ge), this method was 0.08 eV off on average, or 9% of the gap (36% at worst), and mostly too high, where guessing mid-gap is 32% off. That passed our mark. The tests of the method as it's run here weren't blind: the calculation, and our rules for which values count, were refined after results on those cases had been seen, though nothing was fitted to them."}, "values": {"host_band_gap_eV": 1.85, "stable_charges": [2, 0], "further_charges_may_be_stable": true, "transition_levels": [{"charges": "+2/0", "above_valence_band_eV": 1.46, "below_conduction_band_eV": 0.39}]}}, "DD-RSH-CAM": {"method": {"name": "DD-RSH-CAM supercell at one k-point, with the atoms relaxed from where r²SCAN left them after a search in PBEsol, and corrected for its size, with r²SCAN's changes of energy in a larger supercell of 96 atoms at four k-points", "program": "Our DFT code, after the semilocal runs in VASP 6.6.1, with our own scripts for the search, the relaxations and the size correction", "known_error": "As it's run here, against 16 measured levels of s and p elements on a site (13 in Si or Ge), this method was 0.10 eV off on average, or 10% of the gap (42% at worst), and mostly too high, where guessing mid-gap is 31% off. That passed our mark. It gave no value for 2 more. The tests of the method as it's run here weren't blind: the calculation, and our rules for which values count, were refined after results on those cases had been seen, though nothing was fitted to them."}, "values": {"host_band_gap_eV": 2.01, "stable_charges": [2, 1, 0, -2], "transition_levels": [{"charges": "+2/+1", "above_valence_band_eV": 1.51, "below_conduction_band_eV": 0.5}, {"charges": "+1/0", "above_valence_band_eV": 1.51, "below_conduction_band_eV": 0.5}, {"charges": "0/-2", "above_valence_band_eV": 1.99, "below_conduction_band_eV": 0.03}], "capture_of_a_carrier": {"check_of_the_relaxation_energy": {"method": "r²SCAN in VASP, on its own structures, corrected for each cell's size", "in_the_first_supercell_at_one_k_point_eV": 0.51, "in_96_atoms_with_four_k_points_eV": 0.45, "note": "If the defect's level is nearly degenerate, those four can hide a real Jahn–Teller distortion, and that cell's value may itself be too low."}, "charge_before": 1, "captures": "hole", "zero_phonon_line_eV": 1.51, "relaxation_energy_eV": 0.49, "mean_phonon_energy_meV": 20, "huang_rhys_factor": 24.4, "classical_barrier_to_nonradiative_capture_eV": 0.54, "emission_peak_if_radiative_eV": 1.03, "emission_width_at_300_K_eV": 0.38}}}}, "formation_energy_from_the_elements_in_mid_gap": {"about": "The guest comes from its element at 0 K, and any atom that it replaces returns to its own, so no compound limits their chemical potentials. The Fermi level is in the middle of HSE06's gap, and each method has its own lowest charge there. The elements have r²SCAN's structures and magnetic orders in each method, but for weak moments and moves worth under 0.05 eV, and any change that r²SCAN found in a larger supercell is added in each. Unless it's noted otherwise, the r²SCAN and rev-vdW-DF2 values are VASP's, shifted by our DFT code's difference from it on single points in r²SCAN. The HSE06 value comes from the same code and supercells as its levels, with no dispersion forces. The rev-vdW-DF2 value comes from single points in VASP on r²SCAN's structures and spins, at each charge within 0.5 eV of the lowest in r²SCAN. HSE06's and rev-vdW-DF2's formation energies haven't been checked against measurements.", "r²SCAN": {"program": "VASP, shifted towards our DFT code", "charge": 2, "energy_eV": 1.33}, "HSE06": {"program": "our DFT code", "charge": 2, "energy_eV": 1.28, "by_charge_with_fermi_level_at_valence_band_top_eV": {"+2": -0.57, "0": 2.35}}, "rev-vdW-DF2": {"program": "VASP, shifted towards our DFT code", "charge": 2, "energy_eV": 1.27}, "agreement": {"on_the_sign": "they agree", "spread_eV": 0.06, "spread_as_percent_of_the_mean_size": 5}}, "explaining_quantities": {"about": "These are for the first supercell, and the charges that came out stable, except those whose energy is only an estimate. Each functional relaxes from the last one's structure, and stops once it's predicted to gain under 8 meV more (16 in r²SCAN, after its first step), so distances may be a few hundredths of an Å off its own minimum, or still the last one's. One k-point can split bonds that should be equal, by as much as 6% for a soft centre in a narrow gap, and so a splitting of that size doesn't show a real distortion. A guest's move off its site may be false too. Orbitals are Kohn–Sham ones at the supercell's one k-point, which misses the band edges, and count from that functional's own valence-band top with no correction for the cell's charge, so they aren't transition levels. The nearest atoms needn't all be bonded.", "host_band_edges_on_r²SCAN's_structure_with_the_mean_potentials_aligned": {"r²SCAN": {"valence_band_top_eV": 0.0, "conduction_band_bottom_eV": 1.45}, "HSE06": {"valence_band_top_eV": -0.2, "conduction_band_bottom_eV": 1.65}}, "host_static_permittivity_in_r²SCAN_principal_values": [11.8, 11.8, 11.8], "r²SCAN": {"moments_and_shares": "within VASP's atomic spheres", "nearest_atoms_of_the_replaced_atom_Å": {"Al": [2.46, 2.45], "Ga": [2.46, 2.46]}, "by_charge": {"+2": {"nearest_atoms_Å": {"Al": [2.64, 2.65], "Ga": [2.89, 2.9]}, "guest_off_its_site_Å": 0.07, "largest_move_of_a_host_atom_Å": 0.4, "the_cell's_moment_μB": 0, "highest_filled_orbital": {"eV": -0.32, "percent_on_the_guest": 1}, "lowest_empty_orbital": {"eV": 1.7, "percent_on_the_guest": 7}}, "+1": {"nearest_atoms_Å": {"Al": [2.57, 2.57], "Ga": [2.86, 3.57]}, "guest_off_its_site_Å": 0.11, "largest_move_of_a_host_atom_Å": 1.02, "the_cell's_moment_μB": 1, "moment_on_the_guest_μB": 0.0, "highest_filled_orbital": {"eV": 1.08, "percent_on_the_guest": 1}, "lowest_empty_orbital": {"eV": 1.72, "percent_on_the_guest": 3}}, "0": {"nearest_atoms_Å": {"Al": [2.55, 2.56], "Ga": [2.91], "As": [3.91]}, "guest_off_its_site_Å": 0.12, "largest_move_of_a_host_atom_Å": 1.45, "the_cell's_moment_μB": 0, "highest_filled_orbital": {"eV": 0.87, "percent_on_the_guest": 0}, "lowest_empty_orbital": {"eV": 1.96, "percent_on_the_guest": 6}}}}, "HSE06": {"moments_and_shares": "Hirshfeld's and Voronoi's, in our DFT code", "nearest_atoms_of_the_replaced_atom_Å": {"Al": [2.46, 2.45], "Ga": [2.46, 2.46]}, "by_charge": {"+2": {"nearest_atoms_Å": {"Al": [2.63, 2.64], "Ga": [2.91, 2.92]}, "guest_off_its_site_Å": 0.08, "largest_move_of_a_host_atom_Å": 0.41, "the_cell's_moment_μB": 0, "highest_filled_orbital": {"eV": -0.36, "percent_on_the_guest": 1}, "lowest_empty_orbital": {"eV": 2.07, "percent_on_the_guest": 6}}, "0": {"nearest_atoms_Å": {"Al": [2.55, 2.56], "Ga": [2.9], "As": [3.92]}, "guest_off_its_site_Å": 0.11, "largest_move_of_a_host_atom_Å": 1.43, "the_cell's_moment_μB": 0, "highest_filled_orbital": {"eV": 0.97, "percent_on_the_guest": 1}, "lowest_empty_orbital": {"eV": 2.34, "percent_on_the_guest": 6}}}}, "DD-RSH-CAM": {"moments_and_shares": "Hirshfeld's and Voronoi's, in our DFT code", "nearest_atoms_of_the_replaced_atom_Å": {"Al": [2.45, 2.45], "Ga": [2.46, 2.46]}, "by_charge": {"+2": {"nearest_atoms_Å": {"Al": [2.62, 2.63], "Ga": [2.89, 2.9]}, "guest_off_its_site_Å": 0.08, "largest_move_of_a_host_atom_Å": 0.39, "the_cell's_moment_μB": 0, "highest_filled_orbital": {"eV": -0.35, "percent_on_the_guest": 1}, "lowest_empty_orbital": {"eV": 2.14, "percent_on_the_guest": 6}}, "+1": {"nearest_atoms_Å": {"Al": [2.56, 2.56], "Ga": [2.85, 3.53]}, "guest_off_its_site_Å": 0.1, "largest_move_of_a_host_atom_Å": 1.01, "the_cell's_moment_μB": 1, "moment_on_the_guest_μB": 0.02, "highest_filled_orbital": {"eV": 1.23, "percent_on_the_guest": 2}, "lowest_empty_orbital": {"eV": 2.14, "percent_on_the_guest": 3}}, "0": {"nearest_atoms_Å": {"Al": [2.55, 2.55], "Ga": [2.89, 3.9]}, "guest_off_its_site_Å": 0.1, "largest_move_of_a_host_atom_Å": 1.42, "the_cell's_moment_μB": 0, "highest_filled_orbital": {"eV": 1.0, "percent_on_the_guest": 1}, "lowest_empty_orbital": {"eV": 2.42, "percent_on_the_guest": 6}}, "-2": {"nearest_atoms_Å": {"Al": [2.38, 2.66], "Ga": [3.11], "As": [3.38]}, "guest_off_its_site_Å": 1.0, "largest_move_of_a_host_atom_Å": 1.45, "the_cell's_moment_μB": 0, "highest_filled_orbital": {"eV": 1.0, "percent_on_the_guest": 1}, "lowest_empty_orbital": {"eV": 2.54, "percent_on_the_guest": 4}}}}}, "structure": {"host": {"relaxed_in": "r²SCAN", "relaxed_by": "our DFT code", "cell": {"a": 4.014, "c": 5.669}, "sites": [["Ga", "1a", 0, 0, 0], ["Al", "1c", 0.5, 0.5, 0.5], ["As", "2g", 0, 0.5, 0.2507]], "starting_structure": "an ordered model of a disordered alloy, made by putting other elements into a structure from the Materials Project or the Crystallography Open Database and relaxing it with the learned potential PET-OMat"}, "defect_in_r²SCAN": {"supercell_vectors_Å": [[-4.014, -8.028, -5.669], [4.014, -8.028, 5.669], [-8.028, 4.014, 5.669]], "the_16_nearest_atoms_from_the_guest_by_charge_Å": {"+2": [["Al", -2.18, 0.0, 1.49], ["Al", 2.19, 0.0, 1.5], ["Ga", 0.0, 2.33, -1.71], ["Ga", 0.0, -2.34, -1.72], ["As", -2.0, -2.03, 2.77], ["As", 2.0, 2.03, 2.78], ["As", -2.0, 2.03, 2.78], ["As", 2.0, -2.04, 2.78], ["As", -4.0, 0.0, -0.1], ["As", 4.01, 0.0, -0.08], ["As", -0.01, 4.05, -0.04], ["As", -0.01, -4.06, -0.04], ["As", 2.05, 2.0, -2.94], ["As", -2.05, 2.01, -2.94], ["As", 2.05, -2.01, -2.94], ["As", -2.05, -2.01, -2.94]], "+1": [["Al", 2.13, -0.01, 1.43], ["Al", -2.15, -0.02, 1.42], ["Ga", -0.01, 2.26, -1.75], ["Ga", 0.01, -2.85, -2.14], ["As", -1.99, 2.0, 2.74], ["As", 2.0, 2.0, 2.74], ["As", 2.0, -2.06, 2.71], ["As", -2.0, -2.05, 2.72], ["As", 0.02, 3.99, -0.08], ["As", 4.0, -0.01, -0.12], ["As", -4.0, -0.03, -0.14], ["As", -0.02, -4.1, -0.08], ["As", 2.04, 1.98, -2.99], ["As", -2.05, 1.98, -3.0], ["As", -2.09, -2.0, -2.99], ["As", 2.09, -1.99, -3.0]], "0": [["Al", -2.13, 0.02, 1.4], ["Al", 2.14, 0.02, 1.41], ["Ga", 0.0, 2.32, -1.75], ["As", -1.99, -2.01, 2.7], ["As", -1.97, 2.05, 2.72], ["As", 2.02, -2.02, 2.7], ["As", 2.02, 2.02, 2.73], ["Ga", 0.02, -3.15, -2.41], ["As", 4.01, 0.04, -0.13], ["As", 0.09, 4.02, -0.06], ["As", -0.01, -4.04, -0.11], ["As", -4.05, 0.03, -0.1], ["As", -2.07, -1.9, -2.92], ["As", 2.07, -1.86, -2.96], ["As", -2.04, 2.03, -3.01], ["As", 2.04, 2.04, -3.01]]}}}, "notes": {"on all the methods": ["Charges from +2 to −4 were calculated, in a supercell of 48 atoms whose images lie 10.6 Å apart. There, at one mean-value k-point, away from Γ, VASP relaxed 104 defect structures with PBEsol, and then, with r²SCAN, the best at each charge that the defect held. A relaxation stops, often at its first step in the second functional, once it is predicted to gain under 4 meV more in the first or 8 meV in the second (16 after its first step), and that gain is counted. One that runs out of steps may have up to 50 meV left. The size correction (after Kumagai and Oba) uses a static permittivity of 11.8. Of the structures in PBEsol, 52 began from random distortions, at charges of +2, +1, 0, −1 and −2. Where PBEsol left other forms near the best there, the lowest few were relaxed in r²SCAN too. Last, ten in PBEsol began from the best structure of a nearby charge. That stage, with its finds carried to nearby charges, lowered the first supercell's own state by 0.07 eV at −1.", "Only the nearest neighbours are listed, so longer bonds may be left out.", "Every value leaves out spin–orbit coupling, which in r²SCAN narrows the host's gap by 0.10 eV (7%).", "The host was relaxed with its symmetry kept. On a coarser k-mesh that both codes took, VASP's gap with the supercell's PAW files differs from our DFT code's in HSE06 by −0.003 eV (−0.2%), and in DD-RSH-CAM by −0.003 eV (−0.2%).", "DD-RSH-CAM's share of exact exchange comes from the electronic permittivity in r²SCAN, and wasn't made self-consistent. Fitted to the screening in the random-phase approximation on r²SCAN's bands, its inverse range is 1.20 Å⁻¹.", "The search can still miss a lower structure. In 91 settled defects of a random sample, twelve further random starting structures at each charge that they held lowered the least energy at some Fermi level by over 0.1 eV in 11, in r²SCAN's first supercell. The median of those falls was 0.4 eV (17% of the gap), and the largest 1.9 eV. Counting unstable charges too, 27 of 424 states fell by over 0.1 eV. This record's values include no such further random structures.", "At a charge of −1, the stage with random starts replaced the search's earlier state, for a gain of under 0.5 eV. That earlier state didn't go on to any larger supercell or hybrid, where it could be the lower. ", "To scale any error here, 0.1 eV is 5.4% of this crystal's gap in HSE06. The tests and other runs of ours that the methods' notes cite mostly used earlier builds of the programs."], "on r²SCAN": ["Aligned by the mean electrostatic potential, HSE06's valence-band top lies 0.20 eV below r²SCAN's, and its conduction-band bottom 0.19 eV above r²SCAN's, whose gap is 1.45 eV with the supercell's settings. Unless it is said below, a deep level stays put while those edges move, so its depth changes by that edge's shift.", "With r²SCAN, VASP also relaxed the states that are stable or nearly so in a larger supercell, of 96 atoms whose images lie 13.9 Å apart, and corrected them likewise. That changed their energies by +0.02 eV at +2, +0.05 eV at +1, +0.02 eV at +1 with the electron trapped, +0.08 eV at 0, +0.01 eV at −1 and +0.04 eV at −2. In that cell they and the perfect crystal were last relaxed with four k-points in place of one, which by itself changed their energies by up to 0.08 eV, except that a state with a trapped or a widely spread carrier kept one, and takes that change from a state without it. The results include those changes, while the structures and the relaxation that follows a capture are the first cell's. Any other charge takes the change of the nearest one that was repeated without a trapped carrier. Counting from the valence-band top, the first cell alone gave (+2/0) at 1.38 eV.", "No negative state was found to be stable in the gap (though the crossing (0/−1) lies only 0.11 eV inside the conduction band).", "At a charge of +2, it has 2 Al at 2.64 Å and 2 Ga at 2.90 Å, where As had 2 Al at 2.45 Å and 2 Ga at 2.46 Å. At a charge of +1, with one unpaired electron and 45% of the atoms' spin on one Ga, it has 2 Al at 2.57 Å and 1 Ga at 2.86 Å, where As had 2 Al at 2.45 Å and 2 Ga at 2.46 Å (of which 1 Ga is now 3.57 Å away), and one Ga atom has moved 1.0 Å away from the defect's site. At a charge of 0, it has 2 Al at 2.56 Å and 1 Ga at 2.91 Å, where As had 2 Al at 2.45 Å and 2 Ga at 2.46 Å (of which 1 Ga is now 3.97 Å away), and one Ga atom has moved 1.5 Å away from the defect's site.", "At a charge of −2 it or the atoms near it can rearrange, but the best such structure that was found misses being stable by 0.19 eV where it comes nearest: it has 2 Al at 2.39 to 2.65 Å, where As had 2 Al at 2.45 Å and 2 Ga at 2.46 Å (of which 2 Ga are now 3.12 to 3.49 Å away), and lies 1.0 Å off the site, and one Ga atom has moved 1.5 Å away from the defect's site.", "These energies put the crystal 4 meV per atom above its competing phases of other formulas, which is within the functional's error, so it is taken as level with them, which narrows the chemical potentials' range or fixes them.", "At a charge of +1 the defect can capture a hole from the valence-band top, which frees 1.40 eV. The atoms then move, by 5.3 amu^½ Å in mass-weighted distance, and give 0.51 eV to phonons, so the emission peaks at 0.89 eV. By the forces that set off that motion, the phonons' mean energy is 20 meV, and so the Huang–Rhys factor is 25. That makes the band 0.24 eV wide at half its height in the cold, and 0.39 eV at 300 K. The two states' parabolas cross 0.39 eV up, which is the classical barrier to capture without light. Any error in HSE06's gap passes into these energies. Stiff modes rule the phonons' mean energy, so the Huang–Rhys factor is a lower bound. In our tests of an earlier version of this method in GaN, emission peaks were 0.15 to 0.9 eV too low, or 4 to 26% of its gap.", "At a charge of −4 at least one starting structure didn't settle, or moved atoms too far out for this cell, and is left out.", "With the Fermi level at the valence-band top, the formation energy is 9.73 eV at a charge of −3 and 12.55 eV at −4. By these runs those charges are never stable, and in a larger cell the defect may not keep them.", "Br₂ is taken as no richer than at 1000 K and 1 bar, and all else is at 0 K.", "The charge +1 is stable by only 0.01 eV, which is within this method's error, so it may not be stable at all.", "The chemical potentials rest on energies at 0 K in r²SCAN, by our DFT code, of the elements, the host and any competing phases, each relaxed within its symmetry and searched for lower magnetic states in small cells. Those phases were picked from lists of known and predicted crystals by earlier calculations and learned potentials' estimates, so one may have been missed. Unmeasured cells that seem to be only the host with a little of the guest weren't counted.", "The potentials depend on a compound that is made of molecules, and is counted as a solid at 0 K. If it's a gas in a real growth, the defect's cost could differ by an eV or more."], "on HSE06": ["Our DFT code then relaxed the perfect cell and eight of the defect's structures in HSE06, on the same lattice. The perfect cell's atoms hardly moved. The valence-band top and the gap of 1.85 eV are HSE06's by our DFT code for the crystal's own cell, whose atoms were relaxed likewise, but on a k-mesh and with its symmetry kept. That hardly changed the gap.", "At each structure's end our DFT code searched for a lower electronic state, with the net spin free. The atoms were held in that search, so it can miss a state that is lower only once they have moved. For the states that count it found none more than 0.03 eV lower.", "With r²SCAN, VASP also relaxed the states that are stable or nearly so in a larger supercell, of 96 atoms whose images lie 13.9 Å apart, and corrected them likewise. That changed their energies by +0.02 eV at +2, +0.05 eV at +1, +0.08 eV at 0, +0.01 eV at −1 and +0.04 eV at −2. In that cell they and the perfect crystal were last relaxed with four k-points in place of one, which by itself changed their energies by up to 0.08 eV, except that a state with a trapped or a widely spread carrier kept one, and takes that change from a state without it. HSE06 wasn't run in that cell, and its energies at those charges are given the same changes. Any other charge takes the change of the nearest one that was repeated without a trapped carrier. Where its own electron is spread and not trapped, that state takes the change of the one without it.", "As the Fermi level rises through the gap, the defect's charge goes from +2 to 0. (+2/0) lies 1.46 eV above the valence-band top and 0.39 eV below the conduction-band bottom. It takes more than one electron at once, but there the charge +1 lies 0.01 eV higher, so near that a negative U isn't shown. No negative state was found to be stable in the gap (though the crossing (0/−1) lies only 0.19 eV inside the conduction band).", "Counting from the valence-band top, the study from r²SCAN's energies, in the same gap, has (+2/+1) at 1.40 eV; (+1/0) at 1.41 eV.", "At a charge of +2, it has 2 Al at 2.63 Å and 2 Ga at 2.91 Å, where As had 2 Al at 2.45 Å and 2 Ga at 2.46 Å. At a charge of 0, it has 2 Al at 2.56 Å and 1 Ga at 2.90 Å, where As had 2 Al at 2.45 Å and 2 Ga at 2.46 Å (of which 1 Ga is now 3.94 Å away), and one Ga atom has moved 1.4 Å away from the defect's site.", "At a charge of −2 it can rearrange, but the best such structure that was found misses being stable by 0.21 eV where it comes nearest: it has 2 Al at 2.38 to 2.65 Å, where As had 2 Al at 2.45 Å and 2 Ga at 2.46 Å (of which 2 Ga are now 3.12 to 3.48 Å away), and lies 1.0 Å off the site, and one Ga atom has moved 1.5 Å away from the defect's site.", "The defect's own relaxation in HSE06 gained 0.00 eV at +2, 0.00 eV at +1, 0.00 eV at 0, 0.01 eV at −1, 0.01 eV at −2, 0.01 eV at −3 and 0.11 eV at −4.", "The following capture's numbers are only for information, and aren't settled, since one of its two states isn't counted as stable. At a charge of 0 the defect can capture a hole from the valence-band top, which frees 1.45 eV. The atoms then move, by 4.0 amu^½ Å in mass-weighted distance, and give 0.44 eV to phonons, so the emission peaks at 1.02 eV. By the forces that set off that motion, the phonons' mean energy is 25 meV, and so the Huang–Rhys factor is 18. That makes the band 0.24 eV wide at half its height in the cold, and 0.37 eV at 300 K. The two states' parabolas cross 0.59 eV up, which is the classical barrier to capture without light. Any error in HSE06's gap passes into these energies. This capture is at the level (+1/0), 1.45 eV above the valence-band top and 0.40 eV below the conduction-band bottom. That isn't among the levels above, since the state at a charge of +1 misses being stable by 0.01 eV where it comes nearest. In that state, with one unpaired electron, it has 2 Al at 2.57 Å and 1 Ga at 2.86 Å, where As had 2 Al at 2.45 Å and 2 Ga at 2.46 Å (of which 1 Ga is now 3.57 Å away), and one Ga atom has moved 1.0 Å away from the defect's site.", "At a charge of −4 at least one starting structure didn't settle, or moved atoms too far out for this cell, and is left out."], "on DD-RSH-CAM": ["Our DFT code then relaxed the perfect cell and eight of the defect's structures in DD-RSH-CAM, on the same lattice. The perfect cell's atoms moved by up to 0.01 Å, which gained 0.01 eV, and the defect's structures were given the same moves beforehand. The valence-band top and the gap of 2.01 eV are DD-RSH-CAM's by our DFT code for the crystal's own cell, whose atoms were relaxed likewise, but on a k-mesh and with its symmetry kept. That narrowed the gap by 0.01 eV. DD-RSH-CAM's share of exact exchange falls from 100% at short range to 10% at long range, which is the inverse of the crystal's electronic permittivity, and is half way between at 0.4 Å.", "At each structure's end our DFT code searched for a lower electronic state, with the net spin free. The atoms were held in that search, so it can miss a state that is lower only once they have moved. For the states that count it found none more than 0.03 eV lower.", "With r²SCAN, VASP also relaxed the states that are stable or nearly so in a larger supercell, of 96 atoms whose images lie 13.9 Å apart, and corrected them likewise. That changed their energies by +0.02 eV at +2, +0.05 eV at +1, +0.08 eV at 0, +0.01 eV at −1 and +0.04 eV at −2. In that cell they and the perfect crystal were last relaxed with four k-points in place of one, which by itself changed their energies by up to 0.08 eV, except that a state with a trapped or a widely spread carrier kept one, and takes that change from a state without it. DD-RSH-CAM wasn't run in that cell, and its energies at those charges are given the same changes. Any other charge takes the change of the nearest one that was repeated without a trapped carrier. Where its own electron is spread and not trapped, that state takes the change of the one without it.", "As the Fermi level rises through the gap, the defect's charge goes from +2 to +1, then 0, then −2. (+2/+1) lies 1.51 eV above the valence-band top and 0.50 eV below the conduction-band bottom. (+1/0) lies 1.51 eV above the valence-band top and 0.50 eV below the conduction-band bottom. (0/−2) lies 1.99 eV above the valence-band top and 0.03 eV below the conduction-band bottom. It takes more than one electron at once (negative U), and there the charge −1 lies 0.12 eV higher.", "Counting from the valence-band top, the study from r²SCAN's energies, in HSE06's gap of 1.8 eV, has (+2/+1) at 1.40 eV; (+1/0) at 1.41 eV. That puts (+2/+1) 0.44 eV and (+1/0) 0.44 eV below HSE06's conduction-band bottom.", "At a charge of +2, it has 2 Al at 2.62 Å and 2 Ga at 2.90 Å, where As had 2 Al at 2.45 Å and 2 Ga at 2.46 Å. At a charge of +1, with one unpaired electron, it has 2 Al at 2.56 Å and 1 Ga at 2.85 Å, where As had 2 Al at 2.45 Å and 2 Ga at 2.46 Å (of which 1 Ga is now 3.53 Å away), and one Ga atom has moved 1.0 Å away from the defect's site. At a charge of 0, it has 2 Al at 2.55 Å and 1 Ga at 2.89 Å, where As had 2 Al at 2.45 Å and 2 Ga at 2.46 Å (of which 1 Ga is now 3.90 Å away), and one Ga atom has moved 1.4 Å away from the defect's site. At a charge of −2, it has 2 Al at 2.38 to 2.66 Å, where As had 2 Al at 2.45 Å and 2 Ga at 2.46 Å (of which 2 Ga are now 3.11 to 3.45 Å away), and lies 1.0 Å off the site, and one Ga atom has moved 1.4 Å away from the defect's site.", "The defect's own relaxation in DD-RSH-CAM gained 0.01 eV at +2, 0.01 eV at +1, 0.01 eV at 0, 0.01 eV at −1, 0.02 eV at −2, 0.03 eV at −3 and 0.05 eV at −4.", "At a charge of +1 the defect can capture a hole from the valence-band top, which frees 1.51 eV. The atoms then move, by 5.3 amu^½ Å in mass-weighted distance, and give 0.49 eV to phonons, so the emission peaks at 1.03 eV. By the forces that set off that motion, the phonons' mean energy is 20 meV, and so the Huang–Rhys factor is 24. That makes the band 0.23 eV wide at half its height in the cold, and 0.38 eV at 300 K. The two states' parabolas cross 0.54 eV up, which is the classical barrier to capture without light. Any error in DD-RSH-CAM's gap passes into these energies. Stiff modes rule the phonons' mean energy, so the Huang–Rhys factor is a lower bound. This hybrid's light, as it's calculated here, wasn't checked against measurement.", "At a charge of −4 at least one starting structure didn't settle, or moved atoms too far out for this cell, and is left out. That near the conduction-band bottom, and at so high a charge, (0/−2) may not lie in the gap at all, given the error of the correction for the cell's size.", "The charge +1 is stable by only 0.01 eV, which is within this method's error, so it may not be stable at all."]}, "run_times": ["HSE06 single point, with a search for lower states, in our DFT code, 2 runs (48 atoms): 100 to 319 s each on 8 vCPUs (AMD EPYC, Intel Xeon).", "HSE06 relaxation, with a search for lower states, in our DFT code, 9 runs (48 atoms): 65 to 708 s each on 8 vCPUs (AMD EPYC, Intel Xeon).", "HSE06 band edges of the host in our DFT code (4 atoms): 5 s on 16 vCPUs (AMD EPYC).", "HSE06 relaxation of the host's own cell in our DFT code (4 atoms): 9 s on 8 vCPUs (AMD EPYC).", "HSE06 band edges of the host in our DFT code (4 atoms): 15 s on 8 vCPUs (Intel Xeon).", "DD-RSH-CAM single point, with a search for lower states, in our DFT code, 2 runs (48 atoms): 183 to 205 s each on 8 vCPUs (AMD EPYC, Intel Xeon).", "DD-RSH-CAM relaxation, with a search for lower states, in our DFT code, 9 runs (48 atoms): 120 to 845 s each on 8 vCPUs (AMD EPYC, Intel Xeon).", "DD-RSH-CAM band edges of the host in our DFT code (4 atoms): 6 s on 16 vCPUs (AMD EPYC).", "DD-RSH-CAM relaxation of the host's own cell in our DFT code (4 atoms): 11 s on 8 vCPUs (AMD EPYC).", "DD-RSH-CAM band edges of the host in our DFT code (4 atoms): 22 s on 8 vCPUs (Intel Xeon).", "HSE06 single point of a reference in our DFT code, 2 runs (2 to 4 atoms): 9 to 28 s each on 8 vCPUs (AMD EPYC).", "r²SCAN single point, with a search for lower states, in our DFT code, 4 runs (48 atoms): 27 to 68 s each on 8 vCPUs (AMD EPYC, Intel Xeon).", "r²SCAN single point of a reference in our DFT code, 2 runs (2 to 4 atoms): 5 s each on 8 vCPUs (AMD EPYC, Intel Xeon).", "G₀W₀ of the host in our DFT code (4 atoms): 7 s on 16 vCPUs (AMD EPYC).", "G₀W₀ of a doped supercell in our DFT code, 2 runs (48 atoms): 150 to 243 s each on 16 vCPUs (Intel Xeon)."]}